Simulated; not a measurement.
{"formula": "Sr2ZnRuO5", "space_group": "Cmc2_1", "property": "relaxed structure and formation energy", "method": {"name": "r²SCAN", "program": "dft", "known_error": "On oxides and halides in our tests, it missed measured formation enthalpies by 0.07 eV per atom and volumes by 1% on average. Its competing phases and elements may have used one too. Put on one zero, their energies agreed within 0.13 meV per atom in nine of ten, but about one magnetic run in fifty ended in another state."}, "notes": ["A learned potential took the relaxation's first steps, and DFT finished it. No distortion of lower symmetry was looked for, except any that an order of spins or orbitals brings, so the crystal may be unstable against one.", "The hull is built from a list of measured and predicted phases of these elements, in the same method. Most of those were relaxed by a learned potential and then loosely by DFT, which in a few left the potential's cell as it was.", "In our tests the cohesive energies of 22 transition metals missed by 0.4 eV per atom on average, and a compound carries its elements' errors in proportion.", "A label such as Sr1 counts that element's sites, in the structure's order.", "The formation energy is relative to fcc Sr (ferromagnetic in r²SCAN, unlike the real metal; the moments lower that metal by about 8 meV per Sr atom), hcp Zn, hcp Ru and O₂ molecules.", "Our list of phases has no other structure of this formula, so none was compared.", "Its gap is called direct or indirect in the zone of the magnetic cell, which is twice as large as the crystal's primitive cell and folds its bands.", "The calculation leaves out spin–orbit coupling, which is strong on Ru, and can change or remove the moments, and with them the order and any gap.", "r²SCAN can choose the wrong magnetic order, or give one to a crystal that really has none."], "caution": "Some of these results are doubtful; see the notes after them.", "structure": {"cell": {"a": 3.313, "b": 14.078, "c": 10.117}, "sites": [["Sr", "4a", 0, 0.1112, 0], ["Sr", "4a", 0, 0.1312, 0.3967], ["Zn", "4a", 0, 0.4577, 0.2346], ["Ru", "4a", 0, 0.2152, 0.6797], ["O", "4a", 0, 0.071, 0.6488], ["O", "4a", 0, 0.2823, 0.0563], ["O", "4a", 0, 0.3016, 0.3046], ["O", "4a", 0, 0.3507, 0.6919], ["O", "4a", 0, 0.4991, 0.91]], "relaxed_in": "r²SCAN", "before_relaxation": {"source": "a calculated one from the Alexandria database", "space_group": "Cmc2_1", "cell": {"a": 3.359, "b": 14.294, "c": 10.244}, "sites": [["Sr", "4a", 0, 0.1112, 0], ["Sr", "4a", 0, 0.1302, 0.3974], ["Zn", "4a", 0, 0.4536, 0.2354], ["Ru", "4a", 0, 0.2174, 0.6787], ["O", "4a", 0, 0.0734, 0.6471], ["O", "4a", 0, 0.2819, 0.0544], ["O", "4a", 0, 0.3004, 0.3036], ["O", "4a", 0, 0.3522, 0.6903], ["O", "4a", 0, 0.4999, 0.9098]]}}, "values": {"formation_energy_eV_per_atom": -2.133, "energy_above_hull_meV_per_atom": 63, "cohesive_energy_eV_per_atom": 4.97, "band_gap_eV": 1.04, "gap_is_direct": true, "least_direct_gap_eV": 1.04, "density_g_per_cm3": 5.94, "volume_Å3_per_atom": 13.11, "magnetic_order": "antiferromagnetic", "kind_of_order_is_decided_in_this_method": true, "net_moment_μB_per_formula_unit": 0.0, "dimensions_of_bonding": 3, "is_polar": true, "nearest_neighbours_Å": {"Zn–O": 1.88, "Ru–O": 1.91, "Sr–O": 2.46}, "neighbours": {"Sr1": "8 O at 2.46 to 2.97 Å", "Sr2": "8 O at 2.48 to 2.69 Å", "Zn": "5 O (3 at 1.88 to 1.91, 1 at 2.31 and 1 at 2.73 Å) [1 more O at 3.06 Å]", "Ru": "6 O at 1.91 to 2.10 Å [RuO₆ octahedron, angles 75 to 106°]", "O1": "2 Zn at 1.91 Å, 1 Ru at 2.05 Å and 2 Sr at 2.69 and 2.97 Å", "O2": "2 Ru at 2.07 Å (106° apart) and 3 Sr (1 at 2.47 and 2 at 2.61 Å)", "O3": "2 Ru at 2.10 Å (104° apart), 1 Zn at 2.31 Å and 3 Sr (1 at 2.57 and 2 at 2.86 Å)", "O4": "1 Ru at 1.91 Å, 4 Sr (2 at 2.61 and 2 at 2.66 Å) and 1 Zn at 2.73 Å", "O5": "1 Zn at 1.88 Å and 4 Sr (2 at 2.46 and 2 at 2.48 Å)"}, "shortest_distances_of_other_pairs_Å": {"Zn–Ru": 3.0, "Sr–Ru": 3.1, "Sr–Zn": 3.3, "Sr–Sr": 3.31, "Zn–Zn": 3.31, "Ru–Ru": 3.31}, "lowest_mixture_of_other_formulas": [{"formula": "Sr2RuO4", "space_group": "Cmce", "share_of_atoms": 0.778, "formation_energy_eV_per_atom": -2.356, "structure_is_by_analogy": true}, {"formula": "ZnO", "space_group": "P6_3mc", "share_of_atoms": 0.222, "formation_energy_eV_per_atom": -1.636, "structure_is_from": "the Materials Project"}], "energy_above_that_mixture_meV_per_atom": 63}, "notes_on_the_results": {"notes": ["Through its 8 O, Sr1 shares faces with 3 Sr, edges with 3 Sr, 4 Zn and 3 Ru, and corners with 4 Sr and 3 Ru. Through its 8 O, Sr2 shares faces with 3 Sr and 1 Ru, edges with 3 Sr, 2 Zn and 2 Ru, and corners with 4 Sr, 3 Zn and 2 Ru. Through its 5 O, Zn shares edges with 6 Sr and 2 Ru, and corners with 3 Sr, 2 Zn (Zn–O–Zn 120°) and 1 Ru. Through its 6 O, Ru shares a face with 1 Sr, edges with 5 Sr, 2 Zn and 2 Ru, and corners with 5 Sr and 1 Zn.", "Without a U, the gap in r²SCAN of a compound with moments on an open d shell can be several times too narrow."]}, "run_times": {"relaxation_and_ground_state": ["The learned potential PET-MAD, first guess at the structure, which DFT may not use (18 atoms): 13 s on 4 vCPUs (AMD EPYC).", "r²SCAN single point, 4 runs (18 atoms): from 21 s (80 k-points, light settings) to 35 s (96 k-points, spin-polarised, light settings) on 4 vCPUs (AMD EPYC), summing to 2.0 min.", "r²SCAN single point, 11 runs (spin-polarised): from 13 s (18 atoms, 80 k-points, light settings) to 81 s (36 atoms, 96 k-points) on 16 vCPUs (AMD EPYC), summing to 6.4 min.", "r²SCAN relaxation, 2 runs (spin-polarised): 23 s (18 atoms, 80 k-points, 7 steps) and 33 s (36 atoms, 24 k-points, 6 steps) on 16 vCPUs (AMD EPYC).", "r²SCAN single point with band energies, 2 runs (36 atoms, 96 k-points, spin-polarised): 2.5 min (bands at 79 k-points) and 2.6 min (bands at 50 k-points) on 16 vCPUs (AMD EPYC).", "Together these used 3.4 vCPU-hours."]}}